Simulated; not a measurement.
{"formula": "CsNaVCl6", "space_group": "C2", "property": "relaxed structure and formation energy", "method": {"name": "r²SCAN+U+rVV10 (U = 1 eV on V)", "program": "dft", "known_error": "On oxides and halides with a U in our tests, it missed measured formation enthalpies by 0.03 eV per atom and volumes by 2% on average. Its competing phases and elements may have used any of our builds. Put on one zero, their energies agreed within 0.13 meV per atom in nine of ten, but about one magnetic run in fifty ended in another state."}, "notes": ["A learned potential took the relaxation's first steps, and DFT finished it. No distortion of lower symmetry was looked for, except any that an order of spins or orbitals brings, so the crystal may be unstable against one.", "The hull is built from a list of measured and predicted phases of these elements, in the same method. Most of those were relaxed by a learned potential and then loosely by DFT, which in a few left the potential's cell as it was.", "The energies of the metals with a U, and of O₂, F₂ and Cl₂, each have a shift that is fitted to measured formation enthalpies.", "A label such as Cl1 counts that element's sites, in the structure's order.", "The crystal's structure is within 0.1 Å of space group P312.", "The formation energy is relative to bcc Cs, bcc Na, V's fitted energy and Cl₂'s fitted energy.", "Our list of phases has no other structure of this formula, so none was compared.", "In our tests on five chlorides and bromides, the gap in r²SCAN with a U was up to 1.5 eV too narrow.", "r²SCAN+U+rVV10 can choose the wrong magnetic order, or give one to a crystal that really has none.", "A U can give moments to a compound with one d electron that really has none, as it does the metal SrVO₃, and VO₂, whose ions really pair.", "With a U, an order of the d orbitals can distort a crystal far more than it really does."], "caution": "Some of these results are doubtful; see the notes after them.", "structure": {"cell": {"a": 6.696, "b": 11.586, "c": 7.434, "beta": 90.1}, "sites": [["Cs", "2a", 0, 0, 0], ["Na", "2b", 0, 0.6679, 0.5], ["V", "2b", 0, 0.3337, 0.5], ["Cl", "4c", 0.1318, 0.4777, 0.6826], ["Cl", "4c", 0.1477, 0.1979, 0.6833], ["Cl", "4c", 0.2154, 0.8301, 0.681]], "relaxed_in": "r²SCAN+U+rVV10 (U = 1 eV on V)", "before_relaxation": {"source": "a calculated one from the Alexandria database", "space_group": "P312", "cell": {"a": 6.919, "c": 7.436}, "sites": [["Cs", "1a", 0, 0, 0], ["Na", "1d", "1/3", "2/3", 0.5], ["V", "1f", "2/3", "1/3", 0.5], ["Cl", "6l", 0.4001, 0.0522, 0.6826]]}}, "values": {"formation_energy_eV_per_atom": -1.65, "energy_above_hull_meV_per_atom": 76, "band_gap_eV": 1.09, "gap_is_direct": true, "least_direct_gap_eV": 1.09, "density_g_per_cm3": 2.42, "volume_Å3_per_atom": 32.04, "magnetic_order": "ferromagnetic", "kind_of_order_is_decided_in_this_method": false, "net_moment_μB_per_formula_unit": 1.0, "dimensions_of_bonding": 3, "is_polar": false, "nearest_neighbours_Å": {"V–Cl": 2.3, "Na–Cl": 2.72, "Cs–Cl": 3.4}, "neighbours": {"Cs": "6 Cl (2 at 3.40, 2 at 3.42 and 2 at 3.43 Å) [CsCl₆ octahedron, angles 77 to 109°]", "Na": "6 Cl (2 at 2.72, 2 at 2.73 and 2 at 2.75 Å) [NaCl₆ octahedron, angles 73 to 98°]", "V": "6 Cl (2 at 2.30, 2 at 2.32 and 2 at 2.34 Å) [VCl₆ octahedron]", "Cl1": "1 V at 2.32 Å, 1 Na at 2.73 Å and 1 Cs at 3.42 Å", "Cl2": "1 V at 2.30 Å, 1 Na at 2.75 Å and 1 Cs at 3.43 Å", "Cl3": "1 V at 2.34 Å, 1 Na at 2.72 Å and 1 Cs at 3.40 Å"}, "shortest_distances_of_other_pairs_Å": {"Na–V": 3.86}, "lowest_mixture_of_other_formulas": [{"formula": "Cs2VCl6", "space_group": "I4/mmm", "share_of_atoms": 0.5, "formation_energy_eV_per_atom": -1.831, "structure_is_from": "the Materials Project"}, {"formula": "Na2VCl6", "space_group": "P2_1/c", "share_of_atoms": 0.5, "formation_energy_eV_per_atom": -1.621, "structure_is_from": "Alexandria"}], "energy_above_that_mixture_meV_per_atom": 76}, "notes_on_the_results": {"notes": ["The lowest orders that were compared lie within 1 meV per magnetic atom of each other, so in this method the crystal would order only below about 10 K, if at all, unless other pairs of spins couple more strongly.", "The crystal's relaxation began in space group P312 with 9 atoms in the primitive cell, and didn't keep that symmetry.", "Through its 6 Cl, Na shares edges with 3 V. Through its 6 Cl, V shares edges with 3 Na. That count leaves out Cs.", "The magnetic order is undecided, since the lowest states are too close to rank with confidence.", "Occupations of the d shells' natural orbitals, out of 1 for each spin, with U = 1 eV on V: V, majority 0.99, 0.42, 0.39, 0.21, 0.20 and minority 0.35, 0.34, 0.16, 0.15, 0.11.", "The electrons with a U may settle in several states, and this is the lowest that a search found in this cell. The orbitals with a U have less symmetry than the starting structure, and the atoms were free to follow.", "The band gap is direct, at the zone-boundary point k = (0, 1, 0). Both edges of the gap belong to the majority spin. The conduction bands are as low at Γ, to within 0.01 eV. Here k is in the reciprocal axes of the conventional cell."]}, "run_times": {"relaxation_and_ground_state": ["The learned potential PET-OMat, first guess at the structure, which DFT may not use (9 atoms): 6 s on 4 vCPUs (AMD EPYC).", "r²SCAN+U+rVV10 single point, 11 runs (9 atoms): from 15 s (40 k-points, spin-polarised, light settings) to 41 s (36 k-points, spin-polarised) on 4 vCPUs (Intel Xeon), summing to 3.9 min.", "r²SCAN+U+rVV10 single point, 5 runs (18 atoms, spin-polarised, light settings): from 6 s (16 k-points) to 19 s (18 k-points) on 16 vCPUs, summing to 50 s.", "r²SCAN+U+rVV10 search for the lowest filling of the orbitals, 3 runs (9 atoms, 12 k-points, spin-polarised, light settings): 28 s to 4.7 min each on 4 vCPUs (Intel Xeon), summing to 8.4 min.", "r²SCAN+U+rVV10 relaxation, 6 runs (spin-polarised): from 13 s (9 atoms, 48 k-points, 7 steps) to 51 s (9 atoms, 36 k-points, 8 steps) on 16 vCPUs (Intel Xeon), summing to 2.6 min.", "r²SCAN+U+rVV10 single point with band energies, 2 runs (9 atoms, 192 k-points, spin-polarised): 15 s (bands at 10 k-points) and 26 s (bands at 77 k-points) on 16 vCPUs (Intel Xeon).", "Together these used 1.9 vCPU-hours."]}}